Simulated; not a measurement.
{"formula": "La3ZnIn3", "space_group": "C2/m", "property": "plasma frequency and Fermi velocity", "method": {"name": "r²SCAN", "program": "The DFT code and BoltzTraP2 26.3.1", "known_error": "In our tests on 28 metals, its plasma frequencies missed the measured ones by 13% in the median and were mostly too high, most of all in the magnets Fe and FeSn, at 1.7 and 2.6 times the measured."}, "notes": ["BoltzTraP2 interpolated the bands from 2881 irreducible k-points. The sums over the Fermi surface are at 300 K, without spin–orbit coupling. The plasma frequency is Drude's, unscreened. All electrons are taken to have one mean free path λ, which isn't calculated. Correlations that make electrons heavier are left out.", "These are the figures of the magnetic order that is given, and can change much with that order."], "caution": "The crystal's structure or ground state is in some doubt; see the notes after the results.", "values": {"plasma_frequency_eV": 1.64, "rms_fermi_velocity_1e5_m_per_s": 2.38, "resistivity_times_mean_free_path_1e-16_ohm_m2": 47.3, "lowest_plasma_frequency_eV": 1.49, "highest_plasma_frequency_eV": 1.72, "resistivity_times_mean_free_path_along_best_axis_1e-16_ohm_m2": 40.2, "resistivity_times_mean_free_path_along_worst_axis_1e-16_ohm_m2": 58.0, "spin_polarisation_of_current_percent": 2}, "structure": {"cell": {"a": 11.648, "b": 4.834, "c": 15.753, "beta": 110.02}, "sites": [["La", "4i", 0.0486, 0, 0.3884], ["La", "4i", 0.0921, 0, 0.9163], ["La", "4i", 0.2479, 0, 0.2252], ["Zn", "4i", 0.2507, 0, 0.6061], ["In", "4i", 0.3637, 0, 0.4564], ["In", "4i", 0.3828, 0, 0.9257], ["In", "4i", 0.4549, 0, 0.7605]], "relaxed_in": "r²SCAN", "starting_structure": "a calculated one from the Alexandria database"}, "ground_state": {"method": "r²SCAN", "program": "dft", "energy_above_hull_meV_per_atom": 31, "magnetic_order": "ferromagnetic", "kind_of_order_is_decided_in_this_method": false}, "notes_on_the_results": {"notes": ["The plasma frequency is 1.72 eV at 15° from a, 1.71 along b and 1.49 at 15° from the normal to the ab plane, with a root mean square of 1.64.", "The resistivity times λ is 40.2 × 10⁻¹⁶ Ω m² at 13° from a, 46.9 along b and 58.0 at 13° from the normal to the ab plane, with a harmonic mean of 47.3.", "The mean plasma frequency is 1.18 eV for the majority spin and 1.15 eV for the minority spin, which add in squares. In these sums the two spins have 0.37 and 0.17 states per eV and atom, with root-mean-square velocities of 2.05 and 2.96 × 10⁵ m/s. With one relaxation time, the current's spin polarisation is 2%, in favour of the majority spin.", "The remaining notes are on the crystal's structure and ground state.", "The magnetic order is undecided, since the lowest states are too close to rank with confidence. DFT often gives a metal weak moments that the real one lacks, so this one's may not be real."]}, "run_times": {"this_property": ["r²SCAN single point with band energies, 13 runs (14 atoms, 240 k-points, spin-polarised): from 63 s (bands at 61 k-points) to 3.6 min (bands at 320 k-points) on 16 vCPUs (AMD EPYC), summing to 33 min.", "BoltzTraP2, band interpolation and Boltzmann transport, 5 runs (14 atoms, 21 bands): from 3 s (61 irreducible k-points) to 57 s (2,881 irreducible k-points) on 4 vCPUs (AMD EPYC), summing to 77 s.", "Together these used 8.8 vCPU-hours."]}}